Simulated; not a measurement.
{"title": "Selective deposition: RuO₄ [ruthenium tetroxide] on a layer of the inhibitor OctPO₃H₂ [octylphosphonic acid] on amorphous SiO₂ with 4.1 OH per nm²", "layer": {"each_molecule_binds_by": "OctPO₃H₂ + OH* → PC₈H₁₈O₃* + H₂O", "molecules_in_the_full_cell": 6, "molecules_per_nm2": 4.1, "note": "The layer is taken as given here, whether or not it would form and last at a process's temperature."}, "notation": "A star marks what is bound to the surface, and an inhibitor's group is written as its formula in square brackets.", "series": [{"series": "Selective deposition: RuO₄ [ruthenium tetroxide] on a layer of OctPO₃H₂ [octylphosphonic acid] on each surface", "what_changes": "the surface"}, {"series": "Selective deposition: each precursor on a layer of OctPO₃H₂ [octylphosphonic acid] on amorphous SiO₂ with 4.1 OH per nm²", "what_changes": "the precursor"}, {"series": "Selective deposition: RuO₄ [ruthenium tetroxide] on a layer of each inhibitor on amorphous SiO₂ with 4.1 OH per nm²", "what_changes": "the inhibitor"}], "method": {"slab": "The slab was cut from a glass that the learned potential PET-MAD-S 1.6 quenched from the melt, and that r²SCAN+rVV10 relaxed to zero stress. Its lower part is held, and the cut bonds there are capped with H or OH. That potential chose which silanols to condense, and annealed the top, and r²SCAN+rVV10 then chose among several forms. Learned potentials proposed the layer's packing. For this record DFT relaxed all but the 34 held atoms of the slab's 269 (Si₂₉P₆C₄₈H₁₁₄O₇₂), in a periodic cell of 12.05 by 12.04 Å at 91° (1.45 nm²) that is 35 Å high. Those atoms and that height are the full layer's.", "dft": "Plane-wave PAW DFT, with a cutoff of 540 eV (around which the plane waves fade out), the Γ point alone, Gaussian smearing of 0.01 eV and a dipole correction. Each gas is one molecule in a box, at the same cutoff. Structures were converged on r²SCAN+rVV10's own forces, to 0.05 eV/Å, or at worst 0.1, unless a doubt says otherwise, by our optimiser, in which a learned potential only chooses the next point. Each energy is then a single point with a search for lower electronic states, magnetic ones included. The values in HSE06-D3(BJ), optB88-vdW and rev-vdW-DF2 are such single points on r²SCAN+rVV10's structures, and not those methods' own minima or saddles.", "search": "The structures were proposed by the potential PET-MAD (PET-MAD-S 1.6, learned from r²SCAN without spin), with D3(BJ) added. For binding, the whole precursor was dropped on the layer from up to 40 starts, and the lowest were briefly annealed with the layer. A reaction's own start counts as bound too, unless the potential's way in to it has a hump that would hinder it. A lower start behind such a hump is noted, or listed as a reaction if it binds by over 1.8 eV. Each search's energies count from the lowest, in DFT, of a few forms of the layer alone, among them any lower one that it had itself made. These reactions were searched, unless a note says otherwise: the sort that is fastest on the clean face and up to two others, at the roomiest places that the layer leaves, and the likeliest of a few sorts of attack on the inhibitor. For each, the precursor was lowered into the layer from up to 40 starts, held with its bonds half made, and annealed. The lowest structures were climbed to saddles, or scanned along those bonds. Where the top was low, the precursor was also drawn back out by stages, to look for a higher point on its way in. DFT then converged the best path's top and its products, but didn't follow the path between them. A saddle has a negative curvature in DFT along the reacting bonds, and may have soft unstable motions besides. Where none was reached, the top is a structure that springs held, without the springs' energy, which can lie above or below the true saddle. Where the way in has a top too, the values are for the one whose free energy at 500 K is estimated to be higher, and each rate takes whichever is higher by its own method and temperature. A second learned potential also annealed some of the best structures, and its structure is used where DFT found that clearly lower. A lower pose or path, or another reaction altogether, may exist.", "states": "All of these are r²SCAN+rVV10's, unless a key names another method. An atom's number is its place in the cell, and a bonded neighbour is any atom within about 1.3 times the sum of the covalent radii, which at a saddle can be a mere contact. Energies count from the surface before the step, with any arriving gas far away. A slab's gap and edges are those of the whole thin slab at its k-points, surface states and underside included, so they aren't the material's own. The dipole is the whole cell's, and is positive where its positive end is on top. The room above a site is the mean distance to the inhibitors' nearest heavy atom from points 1.5, 3 and 4.5 Å above it, each counted up to 6 Å. Positions are those of the precursor and the atoms that hold it, with the vacuum along +z.", "rates": "Rates are by transition-state theory, from each named method's energies on r²SCAN+rVV10's structures, with a value for each temperature. The spread is the range of the methods' logarithms. rev-vdW-DF2 and optB88-vdW are close kin, so their agreement shows little. Gases are ideal, with their translation, rigid rotation, symmetry number and spin. Calculated vibrations are r²SCAN+rVV10's harmonic ones, of the whole molecule and of the surface's light atoms that it engages. A small imaginary one counts as real, and any under 50 cm⁻¹ is raised to that. Vibrations from the clean face are r²SCAN+rVV10's harmonic ones for the same sort of state without the inhibitor, so they leave out any entropy that crowding takes. Estimated vibrations come from a rule of ours, which turns a gas's rigid motions into soft vibrations and is fitted to calculated ones, so their prefactors are only typical ones. On 919 calculated states, most of them outside that fit, it misses the free energy's thermal part by 12% on average (about 13-fold in a rate at 280 °C), and by far more with bulky ligands, so it's shifted to match a like calculated state where there is one. Every site is taken to cover 0.2 nm², to match the calculated one, to ignore its neighbours and to trap each molecule that strikes it while it's empty. Desorption follows from that by detailed balance. “At once” marks a constant over kT/h, about 10¹³ s⁻¹, where this theory fails and no spread is given. A reaction's rate is how fast an unreacted site is converted for good, if that were its only reaction. A product can fall back until its by-product leaves, or until a further step uses it up, which is assumed to take a second. Only the time that a site spends unreacted is counted, so a rate can exceed that step's. The rate includes the wait for a molecule, so it can't exceed the collisions, and methods that all reach that limit may still differ on the barrier. Tunnelling, other conformers and a weakly bound molecule's free gliding are left out, so the spread isn't the whole error. These are single steps on an ideal face, and not rates of growth."}, "known_errors": ["This method's transition states missed our check against measurements: r²SCAN+rVV10 put 18 of 19, mostly of small molecules on silicon and metals, lower against the gas than experiments do, and was off by 0.38 eV on average (76% of their mean size, or 3.7 decades in a rate at 250 °C), and rev-vdW-DF2 by 0.30 eV (59%). A second check judged r²SCAN+rVV10's mean errors by pass marks that we fixed beforehand. Its measurements are mostly of small molecules, and its desorptions mostly of weakly bound ones, near 200 K. The 55 free-energy barriers to desorption from metals were 22% off, mostly too high, which passes, but is no better than guessing one value for all (rev-vdW-DF2 was 30% off, mostly too low, and misses). Without Au and Ag r²SCAN+rVV10's error is 32%, which would miss. The 31 on bare oxides and graphite were 18% off, which passes (rev-vdW-DF2 was 29% off, and misses). The 20 prefactors of desorption were 1.5 decades off, mostly too high, which only just passes, but is no better than guessing one value for all. The 16 free-energy barriers to a first reaction on metals were 26% off, mostly too low, which misses (rev-vdW-DF2 was 26% off, mostly too low, and misses). The 14 free-energy barriers to a layer's decomposition on metals were 51% off, mostly too high, which misses, and is no better than guessing one value for all (rev-vdW-DF2 was 50% off, and misses). The worst was four times too high, in a perfect layer that left its fragments no free site, and 3 more layers gave no value. The 10 chances that a precursor reacts at a collision were 4.2 decades off, too high in 8, which misses, and is no better than guessing one value for all (rev-vdW-DF2 was 4.0 decades off, too high in 8, and misses). About half of those references are our estimates from the dose that saturates a face, whereas the calculation is for its best site. The 12 chances that H₂ or CH₄ reacts at a collision with a metal were 1.6 decades off, too high in 12, which passes (rev-vdW-DF2 was 1.0 decades off, too high in 10, and passes). The 43 full layers' densities were 27% off, which misses. On metals the outcome was right for 42 of 43 molecules that react on heating, and 18 of 27 that leave whole, which misses. Another 5 of its slowest cases hadn't ended. No rate was checked for a precursor of Mo, Ru or Hf, on a native oxide, or for any precursor on a layer.", "The layer is one packing in a small periodic cell, on an ideal slab, and a missing molecule repeats in every cell. A real layer has a range of gaps, and boundaries and dirt, and can spread aside to make room. A co-reactant can also change it, as by hydrolysing a silane's remaining ligands. So these numbers don't say whether a real film grows. No barrier in a layer has been checked against a measurement.", "Forty cases on layers were searched again, from another seed and with twice the effort. In r²SCAN+rVV10, 76 bound states moved by 0.06 eV on average (5% of the binding), and three were lower by 0.2 to 0.9 eV. 126 reactions' tops moved by 0.15 eV (13% of their mean distance from the gas's level): 12 were lower by 0.2 to 1.3 eV, and 14 higher by 0.2 to 1.0. So the fastest rate at 250 °C moved over a hundredfold on 17 of 75 faces. Both searches share their potentials and their rules for sites, and can miss the same path.", "Outside the rates, energies are electronic ones, extrapolated to no smearing, with no zero-point, thermal or entropy terms and no spin–orbit coupling. They hold for this slab and coverage, and the slab's size wasn't varied for this case.", "These are calculated steps on ideal slabs, and no forecast of whether or where a film grows, even where the methods agree. A rule that we built on such steps called 22 of 50 published cases of selective deposition rightly (44%), where always saying “no selectivity” gets 25.", "The SiO₂ slab isn't in its lowest form. The values here count from the slab as it was prepared, unless they say otherwise."], "doubts": ["This is one patch of 1.5 nm² of one glass, whose sites differ from each other and from other patches'. It has strained small rings, and hollows about 5 Å deep."], "on_the_full_layer": {"the_layer_alone": {"room_above_the_roomiest_site_Å": 2.6, "gap_eV": {"r²SCAN+rVV10": 5.5, "HSE06-D3(BJ)": 6.57}, "band_edges_from_the_vacuum_eV": {"r²SCAN+rVV10": {"highest_filled": -6.59, "lowest_empty": -1.08}, "HSE06-D3(BJ)": {"highest_filled": -7.37, "lowest_empty": -0.8}}, "dipole_e_Å": 0.18}, "binding": {"value": {"quantity": "adsorption energy of the whole precursor, which is negative where it binds", "eV": {"r²SCAN+rVV10": -0.6, "HSE06-D3(BJ)": -0.62, "optB88-vdW": -0.66, "rev-vdW-DF2": -0.51}, "agreement": "The slab's 4 methods with dispersion agree on the sign, and span 0.15 eV, or 25% of r²SCAN+rVV10's value."}, "held_by": "no bond or hydrogen bond, going by distances", "shortest_distances_Å": {"its Ru to an inhibitor's H": 2.98}, "height_of_its_Ru_above_the_undisturbed_layer's_highest_heavy_atom_Å": -3.3, "bader_charge_of_the_bound_molecule_e": -0.07}, "reactions": [{"sort": "an attack at the inhibitor's own O–H", "equation": "[C₈H₁₇O₃P]H* + RuO₄ → [C₈H₁₇O₃P]RuO₃(OH)*", "outcome": "Its products didn't keep their bonds as DFT relaxed them."}], "not_searched": ["The layer leaves no site for addition of the face's O–H to its oxo ligand."], "rates": {"celsius": [150, 250, 350], "gas_pressure_Pa": 10, "log10_collisions_with_a_site_per_second": [4.3, 4.3, 4.2], "the_whole_molecule": {"vibrations": "estimated", "entropy_of_adsorption_J_per_mol_K_at_250_C_and_1_bar": -141, "desorption": {"log10_prefactor_per_second_at_250_C": 15.4, "arrhenius_activation_energy_eV_at_250_C": {"r²SCAN+rVV10": 0.48, "rev-vdW-DF2": 0.39, "optB88-vdW": 0.55, "HSE06-D3(BJ)": 0.51}, "log10_rate_constant_per_second": {"r²SCAN+rVV10": [9.6, 10.7, 11.5], "rev-vdW-DF2": [10.7, 11.6, 12.2], "optB88-vdW": [8.8, 10.1, 10.9], "HSE06-D3(BJ)": [9.3, 10.5, 11.3], "spread": [1.9, 1.5, 1.3]}}, "log10_share_of_sites_taken_if_it_did_not_react": {"r²SCAN+rVV10": [-5.3, -6.5, -7.3], "rev-vdW-DF2": [-6.4, -7.4, -8.0], "optB88-vdW": [-4.5, -5.8, -6.7], "HSE06-D3(BJ)": [-5.0, -6.2, -7.0], "spread": [1.9, 1.6, 1.3]}}}, "notes_on_the_results": {"doubts": ["No reaction with lasting products was found, which doesn't show that there is none."]}}, "on_the_layer_with_one_molecule_missing": {"doubts": ["Some of these results are doubtful; see the notes after them."], "the_layer_alone": {"room_above_the_roomiest_site_Å": 3.5, "gap_eV": {"r²SCAN+rVV10": 5.82, "HSE06-D3(BJ)": 6.81}, "band_edges_from_the_vacuum_eV": {"r²SCAN+rVV10": {"highest_filled": -7.02, "lowest_empty": -1.2}, "HSE06-D3(BJ)": {"highest_filled": -7.74, "lowest_empty": -0.93}}, "dipole_e_Å": 0.08}, "binding": {"value": {"quantity": "adsorption energy of the whole precursor, which is negative where it binds", "eV": {"r²SCAN+rVV10": -0.61, "HSE06-D3(BJ)": -0.58, "optB88-vdW": -0.59, "rev-vdW-DF2": -0.48}, "agreement": "The slab's 4 methods with dispersion agree on the sign, and span 0.13 eV, or 21% of r²SCAN+rVV10's value."}, "held_by": "no bond or hydrogen bond, going by distances", "shortest_distances_Å": {"its Ru to an inhibitor's H": 2.99}, "height_of_its_Ru_above_the_undisturbed_layer's_highest_heavy_atom_Å": -1.8, "bader_charge_of_the_bound_molecule_e": -0.06, "notes_on_the_results": {"doubts": ["The search met a form of the layer that lies 0.29 eV below the one that it was given, and its energies count from that."]}}, "reactions": [{"sort": "addition of the face's O–H to its oxo ligand", "equation": "O–H* + RuO₄ → O–RuO₃(OH)*", "outcome": "DFT converged a saddle. On the way in between the inhibitors, the potential found no hump that lay above both its own top of the reaction and a level 1.1 eV under the gas.", "doubts": ["Some of these results are doubtful; see the notes after them."], "values": [{"quantity": "energy of the saddle, from the layer and the gas apart", "eV": {"r²SCAN+rVV10": 0.82, "HSE06-D3(BJ)": 1.07, "optB88-vdW": 0.89, "rev-vdW-DF2": 1.07}, "agreement": "The slab's 4 methods with dispersion agree on the sign, and span 0.25 eV, or 30% of r²SCAN+rVV10's value."}, {"quantity": "barrier, from the bound precursor to the saddle", "eV": {"r²SCAN+rVV10": 1.43, "HSE06-D3(BJ)": 1.65, "optB88-vdW": 1.48, "rev-vdW-DF2": 1.54}, "agreement": "The slab's 4 methods with dispersion span 0.22 eV, or 15% of r²SCAN+rVV10's value."}, {"quantity": "that top less the same reaction's on the clean face, each from its own reactants apart, in its own cell and at its own best site, which needn't be the same one", "eV": {"r²SCAN+rVV10": 0.19, "HSE06-D3(BJ)": 0.27, "optB88-vdW": 0.36, "rev-vdW-DF2": 0.36}, "agreement": "The slab's 4 methods with dispersion agree on the sign, and span 0.17 eV, or 89% of r²SCAN+rVV10's value."}, {"quantity": "reaction energy with all the products on the surface, from the layer and the gas apart", "eV": {"r²SCAN+rVV10": 0.57, "HSE06-D3(BJ)": 0.81, "optB88-vdW": 0.68, "rev-vdW-DF2": 0.85}, "agreement": "The slab's 4 methods with dispersion agree on the sign, and span 0.28 eV, or 49% of r²SCAN+rVV10's value."}], "notes": ["HSE06-D3(BJ)'s values are less sure, since the program warned of the products on the surface (dispersion reference change)."], "states": [{"state": "the reaction's top", "energy_eV": 0.82, "lengths_Å": {"H91–O243": 1.09, "Ru242–O90": 2.24, "O90–H91": 1.37}, "height_of_its_Ru_above_the_undisturbed_layer's_highest_heavy_atom_Å": -7.2, "bonded_neighbours_Å": {"O90": "Si71 1.60, Ru242 2.24", "H91": "O243 1.09", "Ru242": "O245 1.67, O244 1.68, O246 1.68, O243 1.81, O90 2.24", "O243": "H91 1.09, Ru242 1.81"}, "bader_charges_e": {"O90": -1.44, "H91": 0.65, "Ru242": 2.44, "O243": -0.86}, "gap_eV": {"r²SCAN+rVV10": 0.93, "HSE06-D3(BJ)": 1.88}, "dipole_e_Å": 0.28}, {"state": "the products on the surface", "energy_eV": 0.57, "lengths_Å": {"H91–O243": 0.97, "Ru242–O90": 1.99, "O90–H91": 1.94}, "height_of_its_Ru_above_the_undisturbed_layer's_highest_heavy_atom_Å": -7.5, "bonded_neighbours_Å": {"O90": "Si71 1.61, Ru242 1.99", "H91": "O243 0.97", "Ru242": "O244 1.68, O246 1.68, O245 1.69, O243 1.92, O90 1.99", "O243": "H91 0.97, Ru242 1.92"}, "bader_charges_e": {"O90": -1.36, "H91": 0.61, "Ru242": 2.48, "O243": -0.95}, "gap_eV": {"r²SCAN+rVV10": 1.44, "HSE06-D3(BJ)": 2.47}, "dipole_e_Å": 0.19}], "notes_on_the_results": {"doubts": ["Its saddle wasn't followed down to the reactants and the products.", "The search met a form of the layer that lies 0.26 eV below the one that it was given, and its energies count from that."]}}, {"sort": "an attack at a C–H bond of the inhibitor's, whose carbon is bonded to C", "equation": "[C₈H₁₇O₃P]H* + RuO₄ → [C₈H₁₇O₃P]ORuO₂(OH)*"}], "rates": {"celsius": [150, 250, 350], "gas_pressure_Pa": 10, "log10_collisions_with_a_site_per_second": [4.3, 4.3, 4.2], "the_whole_molecule": {"vibrations": "estimated", "entropy_of_adsorption_J_per_mol_K_at_250_C_and_1_bar": -141, "desorption": {"log10_prefactor_per_second_at_250_C": 15.4, "arrhenius_activation_energy_eV_at_250_C": {"r²SCAN+rVV10": 0.49, "rev-vdW-DF2": 0.36, "optB88-vdW": 0.48, "HSE06-D3(BJ)": 0.46}, "log10_rate_constant_per_second": {"r²SCAN+rVV10": [9.5, 10.6, 11.4], "rev-vdW-DF2": [11.1, 11.9, 12.4], "optB88-vdW": [9.7, 10.8, 11.5], "HSE06-D3(BJ)": [9.9, 10.9, 11.6], "spread": [1.6, 1.3, 1.0]}}, "log10_share_of_sites_taken_if_it_did_not_react": {"r²SCAN+rVV10": [-5.2, -6.4, -7.2], "rev-vdW-DF2": [-6.8, -7.7, -8.2], "optB88-vdW": [-5.4, -6.5, -7.3], "HSE06-D3(BJ)": [-5.6, -6.7, -7.4], "spread": [1.6, 1.3, 1.0]}}, "reactions": [{"equation": "O–H* + RuO₄ → O–RuO₃(OH)*", "note": "By r²SCAN+rVV10 at 150 °C its product mostly falls back, so its rate rests on the assumed further step, and would be higher if that is quicker.", "vibrations": "from the clean face and estimated", "over_its_transition_state_from_the_bound_molecule": {"log10_prefactor_per_second_at_250_C": 11.2, "log10_rate_constant_per_second": {"r²SCAN+rVV10": [-4.1, -1.2, 0.8], "rev-vdW-DF2": [-5.4, -2.2, -0.1], "optB88-vdW": [-4.7, -1.7, 0.4], "HSE06-D3(BJ)": [-6.7, -3.3, -0.9], "spread": [2.6, 2.1, 1.7]}}, "log10_rate_per_site_per_second_if_it_were_the_only_reaction": {"r²SCAN+rVV10": [-19.8, -18.4, -17.4], "rev-vdW-DF2": [-23.2, -21.1, -19.6], "optB88-vdW": [-21.2, -19.5, -18.3], "HSE06-D3(BJ)": [-22.7, -20.7, -19.3], "spread": [3.4, 2.7, 2.2]}}, {"equation": "[C₈H₁₇O₃P]H* + RuO₄ → [C₈H₁₇O₃P]ORuO₂(OH)*, where the inhibitor's group is in square brackets", "vibrations": "calculated and estimated", "over_its_transition_state_from_the_bound_molecule": {"log10_prefactor_per_second_at_250_C": 12.1, "arrhenius_activation_energy_eV_at_250_C": {"r²SCAN+rVV10": 1.21, "rev-vdW-DF2": 1.13, "optB88-vdW": 1.15, "HSE06-D3(BJ)": 1.15}, "log10_rate_constant_per_second": {"r²SCAN+rVV10": [-2.3, 0.4, 2.3], "rev-vdW-DF2": [-1.4, 1.2, 2.9], "optB88-vdW": [-1.6, 1.0, 2.8], "HSE06-D3(BJ)": [-1.7, 0.9, 2.7], "spread": [0.9, 0.8, 0.6]}}, "log10_reverse_rate_constant_per_second": {"r²SCAN+rVV10": [-7.8, -3.9, -1.2], "rev-vdW-DF2": [-4.8, -1.4, 0.9], "optB88-vdW": [-5.1, -1.7, 0.6], "HSE06-D3(BJ)": [-15.9, -10.4, -6.7], "spread": [11.1, 9.0, 7.6]}, "log10_chance_that_a_colliding_molecule_reacts_before_it_leaves": {"r²SCAN+rVV10": [-11.8, -10.2, -9.1], "rev-vdW-DF2": [-12.5, -10.8, -10.4], "optB88-vdW": [-11.3, -9.8, -9.5], "HSE06-D3(BJ)": [-11.5, -10.0, -8.9], "spread": [1.2, 1.0, 1.5]}, "log10_rate_per_site_per_second_if_it_were_the_only_reaction": {"r²SCAN+rVV10": [-7.5, -5.9, -4.9], "rev-vdW-DF2": [-8.2, -6.5, -6.2], "optB88-vdW": [-7.0, -5.5, -5.2], "HSE06-D3(BJ)": [-7.2, -5.7, -4.7], "spread": [1.2, 1.0, 1.5]}}]}, "notes_on_the_results": {"doubts": ["D3's coefficients for Ru switch near these structures, by a step of about 0.10 eV for each such atom, so HSE06-D3(BJ)'s values are less sure."]}}, "run_times": ["annealing of the layer with the learned potential PET-MAD and D3(BJ), 2 runs (241 to 269 atoms): 1,584 to 1,885 s each on 16 vCPUs (AMD EPYC, Intel Xeon).", "search for the precursor's poses on the layer with the learned potential PET-MAD and D3(BJ), 2 runs (246 to 274 atoms): 1,359 to 1,810 s each on 16 vCPUs (Intel Xeon).", "search for the precursor's reaction in the layer with the learned potential PET-MAD and D3(BJ), 3 runs (246 to 274 atoms): 3,018 to 7,918 s each on 16 vCPUs (AMD EPYC, Intel Xeon).", "r²SCAN+rVV10 relaxation of a molecule in the DFT code, with the learned potential PET-MAD choosing the steps (5 atoms): 27 s on 8 vCPUs (AMD EPYC).", "r²SCAN+rVV10 single point of a molecule in the DFT code, with a search for lower electronic states (5 atoms): 35 s on 8 vCPUs (AMD EPYC).", "r²SCAN+rVV10 relaxation, with the learned potential PET-MAD choosing the steps, 21 runs (241 to 274 atoms): 61 to 763 s each on 16 vCPUs (AMD EPYC, Intel Xeon).", "anneals by molecular dynamics, and relaxations with a learned potential, and not DFT, 7 runs (246 to 274 atoms): 107 to 211 s each on one shared H100.", "r²SCAN+rVV10 single point, with a search for lower electronic states, 12 runs (241 to 274 atoms): 136 to 931 s each on 16 vCPUs (AMD EPYC, Intel Xeon).", "r²SCAN+rVV10 search for a saddle in the DFT code, with the learned potential PET-MAD choosing the steps, 6 runs (246 to 274 atoms): 320 to 1,511 s each on 16 vCPUs (AMD EPYC, Intel Xeon).", "rev-vdW-DF2 single point, with a search for lower electronic states, 4 runs (241 to 269 atoms): 94 to 296 s each on 16 vCPUs (AMD EPYC, Intel Xeon).", "optB88-vdW single point, with a search for lower electronic states, 4 runs (241 to 269 atoms): 135 to 242 s each on 16 vCPUs (Intel Xeon).", "HSE06-D3(BJ) single point, with a search for lower electronic states, 4 runs (241 to 269 atoms): 368 to 1,360 s each on 16 vCPUs (AMD EPYC, Intel Xeon).", "rev-vdW-DF2 single point of a molecule in the DFT code, with a search for lower electronic states (5 atoms): 14 s on 8 vCPUs (AMD EPYC).", "optB88-vdW single point of a molecule in the DFT code, with a search for lower electronic states (5 atoms): 13 s on 8 vCPUs (AMD EPYC).", "HSE06-D3(BJ) single point of a molecule in the DFT code, with a search for lower electronic states (5 atoms): 16 s on 8 vCPUs (AMD EPYC).", "rev-vdW-DF2 single points on 3 structures in the DFT code, with a search for lower electronic states (274 atoms): 875 s on 16 vCPUs (Intel Xeon).", "optB88-vdW single points on 3 structures in the DFT code, with a search for lower electronic states (274 atoms): 679 s on 16 vCPUs (AMD EPYC).", "HSE06-D3(BJ) single points on 3 structures in the DFT code, with a search for lower electronic states (274 atoms): 1,842 s on 16 vCPUs (Intel Xeon).", "rev-vdW-DF2 single points on 5 structures in the DFT code, with a search for lower electronic states (246 atoms): 749 s on 16 vCPUs (AMD EPYC).", "optB88-vdW single points on 5 structures in the DFT code, with a search for lower electronic states (246 atoms): 1,928 s on 16 vCPUs (Intel Xeon).", "HSE06-D3(BJ) single points on 5 structures in the DFT code, with a search for lower electronic states (246 atoms): 3,087 s on 16 vCPUs (AMD EPYC).", "r²SCAN+rVV10 force constants by finite differences in the DFT code, 2 runs (241 to 246 atoms): 690 to 1,448 s each on 16 vCPUs (Intel Xeon).", "r²SCAN+rVV10 force constants by finite differences in the DFT code (5 atoms): 96 s on 8 vCPUs (AMD EPYC)."]}